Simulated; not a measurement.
{"formula": "Eu3S2F4", "space_group": "I4/mmm", "property": "band gap", "method": {"name": "HSE06, without phonons or spin–orbit coupling", "program": "dft", "known_error": "In our tests HSE06 and r²SCAN disagreed on which magnets are half-metals, as on Co₂MnSi and Co₂FeSi, and we have no test of one spin's gap against measurement."}, "notes": ["HSE06 exaggerates a metal's splitting of the spins, and can make a half-metal of one that really has no such gap, or no moments.", "The calculation keeps the crystal's symmetry, so it could miss a gap that needs orbitals or charges to order, or atoms to pair.", "The remaining notes are on the crystal's structure and ground state.", "r²SCAN can make the volume of a compound of divalent Eu 5% too small.", "r²SCAN can choose the wrong magnetic order in a metal."], "caution": "Some of these results are doubtful; see the notes after them.", "structure": {"cell": {"a": 3.972, "c": 19.502}, "sites": [["Eu", "2a", 0, 0, 0], ["Eu", "4e", 0, 0, 0.3416], ["S", "4e", 0, 0, 0.1941], ["F", "8g", 0, 0.5, 0.0683]], "relaxed_in": "r²SCAN", "starting_structure": "a calculated one from the Materials Project"}, "values": {"band_gap_eV": 0.0, "gap_of_one_spin_eV": 3.26}, "ground_state": {"method": "r²SCAN", "program": "dft", "energy_above_hull_meV_per_atom": 13, "band_gap_eV": 0.0, "magnetic_order": "ferromagnetic", "kind_of_order_is_decided_in_this_method": false}, "notes_on_the_results": {"notes": ["It is a half-metal in HSE06: the minority spin has a gap of 3.26 eV, with the Fermi level about 0.9 eV above the gap's lower edge.", "HSE06's state is the lower of two that were found with the d or f orbitals filled differently, by 69 meV per atom.", "In r²SCAN it is a half-metal too.", "The remaining notes are on the crystal's structure and ground state.", "Its Eu has a moment of about 6 μB, which marks it as trivalent, or nearly so. The real trivalent ion has no moment in its ground state, since its orbital moment, which is left out here, cancels its spin. r²SCAN also puts its one empty majority-spin 4f level at or just above the Fermi level, which closes any real gap or makes it far too narrow.", "The magnetic order is undecided, since the lowest states are too close to rank with confidence.", "r²SCAN puts europium's filled 4f states too high, which often closes a gap, and then makes its magnetic order unreliable. In that functional the crystal's electrons nearly fill whole bands, so the real one may well be a semiconductor."]}, "run_times": {"this_property": ["HSE06 single point with band energies, 2 runs (9 atoms, 147 k-points, bands at 13 k-points, spin-polarised): 14 to 64 min each on 16 vCPUs.", "PBEsol+U single point (9 atoms, 25 k-points, spin-polarised): 9 s on 4 vCPUs (AMD EPYC).", "PBEsol+U search for the lowest filling of the orbitals (9 atoms, 25 k-points, spin-polarised, light settings): 2.7 min on 4 vCPUs (AMD EPYC).", "PBEsol+U single point (9 atoms, 25 k-points, spin-polarised): 9 s on 4 vCPUs (AMD EPYC).", "Together these used 21 vCPU-hours."]}}